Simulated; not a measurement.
{"formula": "Ca2SnBi5", "space_group": "Cmmm", "property": "plasma frequency and Fermi velocity", "method": {"name": "r²SCAN+rVV10", "program": "The DFT code and BoltzTraP2 26.3.1", "known_error": "In our tests on 28 metals, its plasma frequencies missed the measured ones by 13% in the median and were mostly too high, most of all in the magnets Fe and FeSn, at 1.7 and 2.6 times the measured."}, "notes": ["BoltzTraP2 interpolated the bands from 7058 irreducible k-points. The sums over the Fermi surface are at 300 K, without spin–orbit coupling. The plasma frequency is Drude's, unscreened. All electrons are taken to have one mean free path λ, which isn't calculated. Correlations that make electrons heavier are left out."], "values": {"plasma_frequency_eV": 6.26, "rms_fermi_velocity_1e5_m_per_s": 9.1, "resistivity_times_mean_free_path_1e-16_ohm_m2": 12.6, "lowest_plasma_frequency_eV": 6.2, "highest_plasma_frequency_eV": 6.36, "resistivity_times_mean_free_path_along_best_axis_1e-16_ohm_m2": 12.5, "resistivity_times_mean_free_path_along_worst_axis_1e-16_ohm_m2": 12.7}, "structure": {"cell": {"a": 9.89, "b": 9.683, "c": 4.942}, "sites": [["Ca", "4g", 0.245, 0, 0], ["Sn", "2c", 0.5, 0, 0.5], ["Bi", "2d", 0, 0, 0.5], ["Bi", "4f", 0.25, 0.25, 0.5], ["Bi", "4i", 0, 0.2586, 0]], "relaxed_in": "r²SCAN+rVV10", "starting_structure": "a calculated one from the Alexandria database"}, "ground_state": {"method": "r²SCAN+rVV10", "program": "dft", "energy_above_hull_meV_per_atom": 70, "magnetic_order": "none"}, "notes_on_the_results": {"notes": ["The plasma frequency is 6.36 eV along a, 6.22 along b and 6.20 along c, with a root mean square of 6.26. On their own k-mesh, these sums have 0.54 states per eV and atom at the Fermi level.", "The resistivity times λ is 12.5 × 10⁻¹⁶ Ω m² along a, 12.5 along b and 12.7 along c, with a harmonic mean of 12.6."]}, "run_times": {"this_property": ["r²SCAN+rVV10 single point with band energies, 14 runs (8 atoms, 180 k-points): from 9 s (bands at 63 k-points) to 54 s (bands at 2,352 k-points) on 16 vCPUs (AMD EPYC), summing to 6.2 min.", "BoltzTraP2, band interpolation and Boltzmann transport, 5 runs (8 atoms, 7 bands): from 10 s (63 irreducible k-points) to 52 s (2,600 irreducible k-points) on 4 vCPUs (AMD EPYC), summing to 1.8 min.", "BoltzTraP2, band interpolation and Boltzmann transport (8 atoms, 7 bands, 7,058 irreducible k-points): 3.6 min on 32 vCPUs (AMD EPYC).", "Together these used 3.7 vCPU-hours."]}}